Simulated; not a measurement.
{"formula": "Ge2IF3", "space_group": "C222_1", "property": "refractive index and optical absorption", "method": {"name": "r²SCAN+rVV10 by independent particles, moved to HSE06's gap, without excitons, local fields, phonons or spin–orbit coupling", "program": "dft", "known_error": "In our tests on 54 crystals with direct gaps over 1.2 eV, it missed the refractive index measured below the gap by 3% on average, while Abbe numbers were about a quarter too high, and absorption near the edge was often only half the measured."}, "notes": ["If p, d or f levels of I form a band edge, spin–orbit coupling mixes them, which can brighten a weak or forbidden transition, though not one that parity forbids, and can shrink the spread between polarisations.", "The onsets share the error of HSE06's gap. In our tests on 31 oxides and halides of Zn, Cd, Ga, In, Ge, Sn or Sb, HSE06's gap was nearly always narrower than the measured one, by 0.55 eV on average.", "Coordinates of k are in the reciprocal axes of the conventional cell.", "The remaining notes are on the crystal's structure and ground state.", "The gap of a halide in r²SCAN+rVV10 is typically 25 to 35% too narrow, by our tests.", "With spin–orbit coupling a gap in r²SCAN+rVV10 is usually too narrow, so it needn't be nearer the real one than the gap without."], "caution": "Some of these results are doubtful; see the notes after them.", "structure": {"cell": {"a": 4.451, "b": 12.866, "c": 8.464}, "sites": [["Ge", "8c", 0.1139, 0.1387, 0.0501], ["I", "4b", 0, 0.4869, 0.25], ["F", "4b", 0, 0.2062, 0.25], ["F", "8c", 0.0367, 0.2803, 0.5562]], "relaxed_in": "r²SCAN+rVV10", "starting_structure": "a calculated one from the Alexandria database"}, "values": {"refractive_index_at_long_wavelengths": 2.15, "electronic_permittivity": 4.63, "refractive_index_at_589_nm": 2.26, "refractive_index_at_589_nm_by_polarisation": {"along a": 2.29, "along b": 2.18, "along c": 2.32}, "birefringence_at_long_wavelengths": 0.108, "birefringence_at_589_nm": 0.148, "abbe_number": 14, "onset_of_direct_absorption_at_1_per_μm_eV": 3.98, "onset_above_band_gap_eV": 0.19, "onset_of_direct_absorption_at_10_per_μm_eV": 4.15, "direct_absorption_at_589_nm_per_μm": 0, "efficiency_of_an_ideal_solar_cell_0.5_μm_thick_by_direct_absorption_percent": 0.0}, "ground_state": {"method": "r²SCAN+rVV10", "program": "dft", "energy_above_hull_meV_per_atom": 46, "magnetic_order": "none"}, "notes_on_the_results": {"notes": ["Every transition is moved up by 0.60 eV, which makes the least direct gap 3.93 eV, as in HSE06. The band gap in HSE06 is 3.79 eV, and without phonons nothing is absorbed between the two.", "The transition across r²SCAN+rVV10's least direct gap, at a point near k = (0.53, 0.11, 0), is weak: its Kane energy 2|p|²/m is 0.15 eV, as a mean over polarisations (0.46 along a, 0.00 along b and 0.00 along c). The first transition at that point whose mean Kane energy is 1 eV or more lies 0.28 eV higher.", "Some polarisation reaches 1 per μm at 3.97 eV, and at 4.15 eV all of them do, a spread of 0.18 eV. By axis, it is first reached at 3.97 eV along a, 4.15 eV along b and 3.97 eV along c.", "Up to 11 eV, the mean ε₂, smoothed by 0.1 eV, has peaks of 12 at 5.1 eV and 3.2 at 9.3 eV.", "Spin–orbit coupling, which is left out, narrows the least direct gap by 0.21 eV, and may move the onsets by as much."]}, "run_times": {"this_property": ["HSE06 single point with band energies (12 atoms, 36 k-points, bands at 7 k-points): 17 s on 16 vCPUs (AMD EPYC).", "r²SCAN+rVV10 single point with independent-particle optics (12 atoms, 80 k-points, 40-point k-mesh for the optics, 113 bands, k·p interpolation between the k-points): 34 s on 4 vCPUs (AMD EPYC).", "r²SCAN+rVV10 single point with independent-particle optics (12 atoms, 80 k-points, 1 k-point for the optics, 23 empty bands): 21 s on 4 vCPUs (AMD EPYC).", "Together these used 8.2 vCPU-minutes."]}}